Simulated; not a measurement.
{"formula": "IrCuGe4", "space_group": "I4/mcm", "property": "relaxed structure and formation energy", "method": {"name": "r²SCAN", "program": "dft", "known_error": "On alloys and other crystals with few anions or none in our tests, it missed measured formation enthalpies by 0.05 eV per atom and volumes by 1.5% on average. Its competing phases and elements may have used any of our builds. Put on one zero, their energies agreed within 0.13 meV per atom in nine of ten, but about one magnetic run in fifty ended in another state."}, "notes": ["A learned potential took the relaxation's first steps, and DFT finished it. No distortion of lower symmetry was looked for, except any that an order of spins or orbitals brings, so the crystal may be unstable against one.", "The values with spin–orbit coupling rest on a further run, with no atom moved. All the others leave it out.", "The hull is built from a list of measured and predicted phases of these elements, in the same method. Most of those were relaxed by a learned potential and then loosely by DFT, which in a few left the potential's cell as it was.", "In our tests the cohesive energies of 22 transition metals missed by 0.4 eV per atom on average, and a compound carries its elements' errors in proportion.", "The states at the Fermi level are averaged over about 0.1 eV.", "The formation energy is relative to fcc Ir, fcc Cu and diamond Ge.", "Our list of phases has no other structure of this formula, so none was compared."], "values": {"formation_energy_eV_per_atom": -0.023, "energy_above_hull_meV_per_atom": 111, "cohesive_energy_eV_per_atom": 4.45, "band_gap_eV": 0.0, "states_at_fermi_level_per_eV_per_atom": 0.14, "unenhanced_sommerfeld_coefficient_mJ_per_K2_per_mol_of_atoms": 0.33, "density_g_per_cm3": 9.53, "volume_Å3_per_atom": 15.86, "magnetic_order": "none", "formation_energy_with_spin_orbit_eV_per_atom": -0.018, "band_gap_with_spin_orbit_eV": 0.0, "states_at_fermi_level_with_spin_orbit_per_eV_per_atom": 0.14, "dimensions_of_bonding": 3, "is_polar": false, "nearest_neighbours_Å": {"Ge–Ge": 2.55, "Ir–Cu": 2.58}, "neighbours": {"Ir": "2 Cu at 2.58 Å and 8 Ge at 2.62 Å", "Cu": "2 Ir at 2.58 Å and 8 Ge at 2.68 Å", "Ge": "5 Ge at 2.55 to 3.05 Å, 2 Ir at 2.62 Å and 2 Cu at 2.68 Å"}, "lowest_mixture_of_other_formulas": [{"formula": "Ge", "share_of_atoms": 0.458}, {"formula": "Ir4Ge5", "space_group": "P-4c2", "share_of_atoms": 0.375, "formation_energy_eV_per_atom": -0.355, "structure_is_from": "the Materials Project"}, {"formula": "Cu", "share_of_atoms": 0.167}], "energy_above_that_mixture_meV_per_atom": 111}, "structure": {"cell": {"a": 6.077, "c": 10.308}, "sites": [["Ir", "4a", 0, 0, 0.25], ["Cu", "4c", 0, 0, 0], ["Ge", "16l", 0.1482, 0.6482, 0.1308]], "relaxed_in": "r²SCAN", "before_relaxation": {"source": "a calculated one from the Alexandria database", "space_group": "I4/mcm", "cell": {"a": 6.151, "c": 10.408}, "sites": [["Ir", "4a", 0, 0, 0.25], ["Cu", "4c", 0, 0, 0], ["Ge", "16l", 0.1486, 0.6486, 0.1321]]}}, "notes_on_the_results": {"notes": ["No lower state came from starting with parallel spins.", "Its electrons could fill whole bands, but these overlap the next by at least 0.71 eV."]}, "run_times": {"relaxation_and_ground_state": ["The learned potential PET-MAD, first guess at the structure, which DFT may not use (12 atoms): 21 s on 4 vCPUs (AMD EPYC).", "r²SCAN single point, 5 runs (12 atoms): from 11 s (75 k-points, spin-polarised) to 39 s (200 k-points, spin-polarised, light settings) on 4 vCPUs (Intel Xeon), summing to 1.9 min.", "r²SCAN relaxation, 2 runs (12 atoms, 4 steps): 4 s (200 k-points) and 6 s (8×8×8 k-mesh) on 16 vCPUs (AMD EPYC).", "r²SCAN single point with band energies (12 atoms, 245 k-points, bands at 114 k-points): 19 s on 16 vCPUs (Intel Xeon).", "r²SCAN single point with density of states (12 atoms, 5×5×5 k-mesh, 10×10×10 k-mesh for the density of states): 13 s on 16 vCPUs (Intel Xeon).", "r²SCAN+SOC single point with density of states (12 atoms, 5×5×5 k-mesh, 10×10×10 k-mesh for the density of states): 33 s on 16 vCPUs (AMD EPYC).", "Together these used 29 vCPU-minutes."]}}